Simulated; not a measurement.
{"formula": "Mg2MnN3", "space_group": "Cmc2_1", "property": "dielectric response", "method": {"name": "r²SCAN finite displacements for the vibrations and the Born charges, by forces and Berry phases, and HSE06 perturbation theory for the electronic permittivity, at 0 K, in its magnetic order and averaged over that order's domains", "program": "dft", "known_error": "In our tests of this method on magnetic insulators in which HSE06 gave a value, most of them with a U, the electronic permittivity was typically 5% from the measured one (12 crystals, whose mean errors reached 10%), and the static one typically 7% (15, many measured at room temperature, whose mean errors reached 21%)."}, "notes": ["Perturbation theory here doesn't take r²SCAN with spin, so the electronic permittivity is HSE06's, on the same structure.", "The indices and the reflectance, at normal incidence, hold well below the gap and above the vibrations, and the polarisability is by Clausius and Mossotti's relation. A single permittivity is a mean over directions, and the single index and the reflectance follow from the mean electronic permittivity. The principal indices are listed lowest first, and the birefringence is their spread.", "Tensors have x along a and y in the plane of a and b, and a Born tensor is that of the atom at its site's listed position, with a row for each direction of the field. An element's sites are numbered in the structure's order.", "The listed frequencies are harmonic, at Γ and transverse, with each degenerate set given once. Stability away from Γ wasn't calculated.", "The static permittivity is for a cell that keeps its shape, so it leaves out any part from a piezoelectric strain.", "The remaining notes are on the crystal's structure and ground state.", "r²SCAN can choose the wrong magnetic order, or give one to a crystal that really has none."], "caution": "Some of these results are doubtful; see the notes after them.", "values": {"static_permittivity": 13.0, "electronic_permittivity": 6.41, "ionic_permittivity": 6.55, "refractive_index": 2.53, "principal_refractive_indices": [2.438, 2.528, 2.627], "birefringence": 0.189, "reflectance_below_the_gap": 0.188, "electronic_polarisability_Å3_per_formula_unit": 10.8, "static_permittivity_tensor": [[12.9, 0, 0], [0, 10.4, 0], [0, 0, 15.7]], "electronic_permittivity_tensor": [[6.39, 0, 0], [0, 5.94, 0], [0, 0, 6.9]], "born_charges_e": [{"site": "Mg", "mean": 2.17, "tensor": [[2.3, 0.66, 0.19], [-0.49, 2.13, -0.17], [-0.19, 0.17, 2.07]]}, {"site": "Mn", "mean": 3.44, "tensor": [[4.1, 0, 0], [0, 2.84, -0.47], [0, 1.25, 3.37]]}, {"site": "N1", "mean": -2.23, "tensor": [[-1.09, 0, 0], [0, -2.37, 0.2], [0, 0.79, -3.22]]}, {"site": "N2", "mean": -2.77, "tensor": [[-3.81, 0.86, -0.44], [1.67, -2.37, 0.34], [-0.21, -0.13, -2.14]]}], "infrared_active_frequencies_cm-1": [199, 243, 253, 264, 275, 326, 340, 344, 358, 364, 381, 398, 416, 452, 464, 536, 544, 558, 566, 627, 657, 687, 726, 757, 837], "permittivity_that_each_adds": [0.01, 0.15, 0.02, 0.0, 0.08, 0.22, 0.18, 1.56, 0.03, 0.03, 0.18, 0.74, 0.46, 0.16, 0.09, 0.4, 0.16, 0.11, 0.13, 0.1, 0.18, 0.42, 0.88, 0.26, 0.01], "other_optical_frequencies_cm-1": [193, 252, 262, 331, 413, 464, 528, 728], "highest_polar_longitudinal_frequency_cm-1": 895}, "structure": {"cell": {"a": 9.894, "b": 5.77, "c": 4.913}, "sites": [["Mg", "8b", 0.1635, 0.1692, 0], ["Mn", "4a", 0, 0.3344, 0.4911], ["N", "4a", 0, 0.372, 0.1222], ["N", "8b", 0.1478, 0.1852, 0.5686]], "relaxed_in": "r²SCAN", "starting_structure": "a calculated one from the Materials Project"}, "ground_state": {"method": "r²SCAN", "program": "dft", "energy_above_hull_meV_per_atom": 110, "magnetic_order": "antiferromagnetic", "kind_of_order_is_decided_in_this_method": false}, "notes_on_the_results": {"notes": ["Of the 6.55 that the ions add to the mean permittivity, 1.56 comes from the vibration at 344 cm⁻¹ (kinetic energy 42% Mg, 33% N and 25% Mn), 0.88 from that at 726 cm⁻¹ (80% N and 20% Mn) and 0.74 from that at 398 cm⁻¹ (47% N, 37% Mg and 16% Mn). The lowest vibration that adds 0.1 or more is at 243 cm⁻¹ (51% Mg and 43% Mn), and adds 0.15. The polar vibrations' mean frequency, weighted by what each adds and taken over inverse squares, is 419 cm⁻¹.", "The lowest optical vibration's kinetic energy is 39% Mg, 35% Mn and 26% N, and the highest one's 91% N.", "Where the gap without exact exchange is narrow or closed, as it is here, HSE06's electronic permittivity can be far off.", "For comparison, the crystal was relaxed again and calculated wholly in PBEsol, with a U of 3.9 eV on Mn. Its volume there is 3.1% smaller. Its gap on the k-mesh is then 0.57 eV. That gives a mean electronic permittivity of 9.62 and a static one of 16.6, with the lowest vibration at 220 cm⁻¹. That relaxation, and any run in PBEsol with phonons or Berry phases, count in this record's times, but not in its values.", "The remaining notes are on the crystal's structure and ground state.", "The magnetic order is undecided, since the lowest states are too close to rank with confidence.", "The gap depends on the order: in r²SCAN and on the same k-points, another state, with a net moment of 2.0 μB per formula unit, has a gap that is 0.28 eV narrower.", "Without a U, the gap in r²SCAN of a compound with moments on an open d shell can be several times too narrow."]}, "run_times": {"this_property": ["r²SCAN finite-difference Γ-point phonons with their ground state (24 atoms, 128 k-points, spin-polarised): 10 min on 16 vCPUs (AMD EPYC).", "r²SCAN single point with Berry-phase polarisation, 37 runs (24 atoms, 224 k-points, spin-polarised): 16 s to 2.0 min each on 16 vCPUs, summing to 29 min.", "HSE06 single point (24 atoms, 36 k-points, spin-polarised): 37 s on 16 vCPUs (AMD EPYC).", "HSE06 DFPT permittivity and Born charges with their ground state (24 atoms, 36 k-points, further k-points of its own for the field's response, spin-polarised): 6.9 min on 32 vCPUs (AMD EPYC).", "PBEsol+U single point, 4 runs (24 atoms, spin-polarised): from 5 s (24 k-points, light settings) to 11 s (36 k-points) on 4 vCPUs (AMD EPYC), summing to 29 s.", "PBEsol+U single point, 2 runs (24 atoms, spin-polarised): 12 s (192 k-points) and 59 s (150 k-points) on 16 vCPUs.", "PBEsol+U search for the lowest filling of the orbitals, 2 runs (24 atoms, 12 k-points, spin-polarised, light settings): 5 to 13 s each on 4 vCPUs (AMD EPYC).", "PBEsol+U relaxation, 2 runs (24 atoms, spin-polarised): 11 s (80 k-points, 2 steps) and 36 s (72 k-points, 8 steps) on 16 vCPUs.", "PBEsol+U single point with band energies, 3 runs (24 atoms, 150 k-points, spin-polarised): from 18 s (bands at 38 k-points) to 39 s (bands at 164 k-points) on 16 vCPUs, summing to 86 s.", "PBEsol+U DFPT Γ-point phonons, permittivity and Born charges with their ground state (24 atoms, 150 k-points, further k-points of its own for the field's response, spin-polarised): 6.3 min on 16 vCPUs (Intel Xeon).", "Together these used 17 vCPU-hours."]}}